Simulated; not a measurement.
{"formula": "BaAu2BiSb", "space_group": "P2_1/m", "property": "Mössbauer parameters", "of": {"nucleus": "197Au"}, "method": {"name": "r²SCAN+rVV10", "program": "dft", "known_error": "Those of linear gold(I) were 11 to 38% too small, and those of square-planar gold(III) up to 1.9 mm/s off, most of all where the measured one is near zero."}, "notes": ["Spin–orbit coupling is left out, which can move the gradients at and beside Au, Bi and Sb. In our tests it moved some heavy elements' by next to nothing, and Bi's in Bi₂Se₃ by over half."], "caution": "Some of these results are doubtful; see the notes after them.", "values": {"sites": {"Au1": {"isomer_shift_mm_per_s": null, "quadrupole_splitting_mm_per_s": 0.44, "Vzz_1e21_V_per_m2": 4.12, "asymmetry": 0.06, "Vzz_axis": "along a"}, "Au2": {"isomer_shift_mm_per_s": null, "quadrupole_splitting_mm_per_s": 0.95, "Vzz_1e21_V_per_m2": 8.9, "asymmetry": 0.15, "Vzz_axis": "at 70° to its shortest bond (to Bi)"}}}, "structure": {"cell": {"a": 5.1, "b": 4.891, "c": 10.978, "beta": 91.66}, "sites": [["Ba", "2e", 0.2295, 0.25, 0.2524], ["Au", "2e", 0.2515, 0.25, 0.6172], ["Au", "2e", 0.83, 0.25, 0.0029], ["Bi", "2e", 0.3197, 0.25, 0.8746], ["Sb", "2e", 0.7476, 0.25, 0.5031]], "relaxed_in": "r²SCAN+rVV10", "starting_structure": "a calculated one, made by putting other elements into a structure from the Materials Project or the Crystallography Open Database and relaxing it with the learned potential PET-OMat"}, "ground_state": {"method": "r²SCAN+rVV10", "program": "dft", "energy_above_hull_meV_per_atom": 48, "magnetic_order": "none"}, "notes_on_the_results": {"notes": ["The parameters are for atoms at rest. Velocities are for the γ ray of 77.3 keV. The splitting has the sign of eQVzz, for the ground level's tabulated quadrupole moment Q of +547 mb (Stone, IAEA, INDC(NDS)-0833, 2021). A site's number counts its element's sites in the structure's order.", "At Au1 the isomer shift comes out as +2.45 mm/s.", "At Au1, a coarser mesh of k-points changes the quadrupole splitting by 0.03 mm/s.", "At Au2 the isomer shift comes out as +1.78 mm/s.", "By Löwdin's projections in the DFT code, Au1's d orbitals hold 9.64 electrons, and dxy + dx²−y² − (dxz + dyz)/2 − dz² is 0.00, with z along the axis of Vzz; Au2's d orbitals hold 9.71 electrons, and dxy + dx²−y² − (dxz + dyz)/2 − dz² is −0.02, with z along the axis of Vzz. These counts move charge from anions to cations, so they compare only between sites with like neighbours, and to about 0.03 electron. A positive imbalance makes Vzz more positive, but uneven p orbitals, which aren't counted, often outweigh it.", "The isomer shift is against a source in Pt, from the density at the nucleus by a straight line that is fitted to the measured shifts of 12 sites. It misses those by nearly a fifth of their range, so the shift isn't given as a value.", "The remaining notes are on the crystal's structure and ground state.", "The crystal lies 48 meV per atom above another structure of this formula, one from OQMD in space group P2_1/m too but with its atoms arranged differently."]}, "run_times": {"this_property": ["r²SCAN+rVV10 single point with electric field gradients (10 atoms, 1,440 k-points): 41 s on 16 vCPUs (Intel Xeon).", "r²SCAN+rVV10 single point with electric field gradients on a coarser k-mesh as a check (10 atoms, 648 k-points): 60 s on 4 vCPUs (Intel Xeon).", "r²SCAN+rVV10 single point (10 atoms, 360 k-points): 23 s on 16 vCPUs (Intel Xeon).", "Together these used 21 vCPU-minutes."]}}